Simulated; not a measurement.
{"formula": "C7H10O6", "space_group": "P2_1", "property": "orbital make-up of the electronic states", "method": {"name": "r²SCAN+rVV10, with Löwdin's projections of the states", "program": "our DFT code", "known_error": "In our tests on 61 crystals, our DFT code and VASP agreed within 0.05 eV on a centre and 1 point on a share nine times in ten, but another choice of orbitals often changes a share by 10 to 60% of itself, and typically moves a centre by 0.1 eV, or by 0.3 for an early metal's d and 0.7 for a metal's p."}, "notes": ["Our DFT code projects the states on free atoms' orbitals, made orthogonal by Löwdin's method, and our own script averages over energy, so counts and shares are approximate.", "A shell's centre is the mean energy of the middle 80% of its filled states, over all its element's atoms, and its marks are the means around their 10% and 90% points. Its count includes its share of the bonds, so a formally empty shell has one too.", "What a shell has below the lowest energy that is counted, as in the 2s bands of N, O and F, is left out, so its count can be short.", "Energies are from the valence-band top, and states are counted down to −12 eV. A shell may have gaps between its marks, so its centre is a mean and needn't be a level. Weight in a distant band can pull a mark far out, and the centre too.", "The shares of the highest filled and the lowest empty state are means over any states that are degenerate with them. Those within 0.3 eV can differ, since a flatter band nearby can outweigh that state.", "The rest of the states lies in shells that aren't named, such as most elements' outer s, or in no orbital, as between the atoms.", "The remaining notes are on the crystal's structure and ground state.", "In a crystal of molecules, the gap in r²SCAN+rVV10 was typically 35 to 45% narrower than by G₀W₀ in our tests."], "caution": "The crystal's structure or ground state is in some doubt; see the notes after the results.", "structure": {"cell": {"a": 6.515, "b": 5.232, "c": 11.055, "beta": 85.73}, "sites": [["C", "2a", -0.0215, 0, 0.2761], ["C", "2a", 0.1059, 0.3627, 0.8285], ["C", "2a", 0.1364, 0.824, 0.5865], ["C", "2a", 0.233, 0.5224, 0.911], ["C", "2a", 0.3194, 0.9264, 0.5132], ["C", "2a", 0.4385, 0.2097, 0.8028], ["C", "2a", 0.4549, 0.4725, 0.8591], ["H", "2a", 0.0202, 0.7688, 0.1189], ["H", "2a", 0.0503, 0.8632, 0.3343], ["H", "2a", 0.0919, 0.1417, 0.2424], ["H", "2a", 0.1907, 0.7239, 0.9096], ["H", "2a", 0.2789, 0.5214, 0.0857], ["H", "2a", 0.2856, 0.118, 0.4823], ["H", "2a", 0.3497, 0.8013, 0.4347], ["H", "2a", 0.3292, 0.1361, 0.0528], ["H", "2a", 0.4549, 0.9238, 0.5653], ["H", "2a", 0.4924, 0.6081, 0.7849], ["O", "2a", 0.0377, 0.404, 0.4137], ["O", "2a", 0.1885, 0.6239, 0.6553], ["O", "2a", 0.1998, 0.421, 1.0305], ["O", "2a", 0.2441, 0.1565, 0.7827], ["O", "2a", 0.3948, 0.9673, 0.0568], ["O", "2a", 0.4222, 0.5603, 0.221]], "relaxed_in": "r²SCAN+rVV10", "starting_structure": "a measured one from the Crystallography Open Database"}, "values": {"filled_shells": {"C 2p": {"electrons_per_atom": 2.5, "centre_eV": -4.96, "lower_mark_eV": -8.6, "upper_mark_eV": -1.7}, "H 1s": {"electrons_per_atom": 0.6, "centre_eV": -4.9, "lower_mark_eV": -9.3, "upper_mark_eV": -1.7}, "O 2p": {"electrons_per_atom": 4.6, "centre_eV": -3.46, "lower_mark_eV": -7.9, "upper_mark_eV": -0.5}}, "shares_within_0.3_eV_of_the_valence_band_top_percent": {"O 2p": 79, "C 2p": 15, "H 1s": 3, "the rest": 3}, "shares_within_0.3_eV_of_the_conduction_band_bottom_percent": {"C 2p": 52, "O 2p": 33, "H 1s": 8, "the rest": 7}, "shares_of_the_highest_filled_state_percent": {"O 2p": 83, "C 2p": 13, "H 1s": 2, "the rest": 2}, "shares_of_the_lowest_empty_state_percent": {"C 2p": 51, "O 2p": 32, "H 1s": 9, "the rest": 8}}, "ground_state": {"method": "r²SCAN+rVV10", "program": "our DFT code", "energy_above_hull_meV_per_atom": 199, "magnetic_order": "none"}, "notes_on_the_results": {"notes": ["The remaining notes are on the crystal's structure and ground state.", "The crystal's relaxation moved far from the starting structure.", "Its volume ends 10% smaller and its cell's c ends 16% shorter than in the measured structure from which it began. The calculation leaves out thermal and zero-point expansion."]}, "run_times": {"this_property": ["Our DFT code, r²SCAN+rVV10 single point with density of states (46 atoms, 60 k-points, 495-point k-mesh for the density of states): 2.6 min on 16 vCPUs (Intel Xeon)."]}}